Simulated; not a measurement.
{"formula": "SrGe2", "space_group": "P-3m1", "property": "surface energy and work function", "of": {"face": "(0 0 0 1)", "termination": "half a plane of Sr, with Ge at 2.09 Å beneath it as cut"}, "method": {"name": "r²SCAN on a slab", "program": "dft", "known_error": "In our r²SCAN tests, work functions were 0.2 eV too low on average and up to 0.7 (37 faces of 16 crystals), and five elements' mean surface energies within 21% of measurement; compounds' are untested."}, "notes": ["The surface stress is rough: in our test on one face of a metal, it went from 0.8 to 1.9 N/m with the mesh and the thickness.", "The cut leaves half of one plane on each side, and a face that ends in a whole plane can have very different values.", "The cut breaks 20.4 Sr–Ge (3.17 Å) bonds per nm², for the two new faces together.", "The slab is bare and stoichiometric. A learned potential (PET-OMat) chose its cut and starting positions, from which r²SCAN relaxed it. A reconstruction may have been missed, and no other thickness was tried.", "The remaining notes are on the crystal's structure and ground state.", "The measured crystal that matches it was made under high pressure, and may be only metastable at normal pressure."], "structure": {"cell": {"a": 4.124, "c": 5.166}, "sites": [["Sr", "1a", 0, 0, 0], ["Ge", "2d", "1/3", "2/3", 0.4046]], "relaxed_in": "r²SCAN", "starting_structure": "a measured one from the Crystallography Open Database", "slab": {"atoms": 18, "thickness_A": 15.5, "surface_cell": {"a": 4.12, "b": 7.14, "gamma": 90.0}}}, "values": {"surface_energy_J_per_m2": 0.91, "work_function_eV": 2.26, "tensile_surface_stress_averaged_over_directions_N_per_m": 0.7, "outer_atoms_move_out_from_slab_middle_A": {"Sr": -0.33}}, "ground_state": {"method": "r²SCAN", "program": "dft", "energy_above_hull_meV_per_atom": 0, "magnetic_order": "none"}, "run_times": {"this_property": ["The learned potential PET-OMat, first guess at the structure, which DFT may not use (3 atoms): 7 s on 4 vCPUs (Intel Xeon).", "The learned potential PET-OMat, screening and relaxations of candidate slabs, 3 runs (at most 112 atoms): from 18 s (1 face) to 87 s (12 faces) on 16 vCPUs, summing to 2.1 min.", "r²SCAN relaxation in a fixed cell, 3 runs (cell with vacuum, 6 steps): from 22 s (15 atoms, 81 k-points) to 41 s (18 atoms, 54 k-points) on 16 vCPUs (AMD EPYC), summing to 97 s.", "r²SCAN single point, 4 runs: from 20 s (6 atoms, 1,456 k-points) to 31 s (15 atoms, 196 k-points, cell with vacuum) on 16 vCPUs (AMD EPYC), summing to 1.8 min.", "r²SCAN single point, 2 runs (3 atoms, 4,508 k-points): 60 s each on 4 vCPUs (AMD EPYC).", "Together these used 96 vCPU-minutes.", "These runs were for 3 cuts of its faces together."]}}